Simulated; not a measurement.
{"formula": "NiH3IO6·6H2O", "space_group": "Pc", "property": "magnetic ground state among collinear orders", "method": {"name": "r²SCAN+rVV10", "program": "dft", "known_error": "On insulators without a U in our tests, it told rightly whether a magnet has a net moment or is an antiferromagnet in 124 of 135, missed measured ordered moments by 0.4 μB on average, and gave an order to 9 of 22 that really have none. Its competing phases and elements may have used any of our builds. Put on one zero, their energies agreed within 0.13 meV per atom in nine of ten, but about one magnetic run in fifty ended in another state."}, "notes": ["The moments are spins alone, and a site's is that within a sphere whose radius is about 0.4 of its atom's shortest bond.", "The values with spin–orbit coupling rest on a further run, with no atom moved and the spins started along c. All the others leave it out.", "Without a U, the gap in r²SCAN+rVV10 of a compound with moments on an open d shell can be several times too narrow."], "caution": "Some of these results are doubtful; see the notes after them.", "values": {"magnetic_order": "ferromagnetic", "kind_of_order_is_decided_in_this_method": false, "net_moment_μB_per_formula_unit": 2.0, "magnetisation_T": 0.1, "site_moments_μB": {"Ni": 1.7}, "with_spin_orbit": {"sizes_of_spin_moments_μB": {"Ni": 1.7}, "net_spin_moment_μB_per_formula_unit": 2.0}, "without_it_on_the_same_k_points": {"sizes_of_spin_moments_μB": {"Ni": 1.7}, "net_spin_moment_μB_per_formula_unit": 2.0}}, "structure": {"cell": {"a": 5.094, "b": 9.711, "c": 10.31, "beta": 116.9}, "sites": [["Ni", "2a", -0.0101, 0.2118, -0.001], ["H", "2a", -0.0081, 0.4205, 0.831], ["H", "2a", 0.032, 0.1177, 0.2477], ["H", "2a", 0.0417, 0.3672, 0.2723], ["H", "2a", 0.0494, 0.275, 0.7724], ["H", "2a", 0.2887, 0.01, 0.4893], ["H", "2a", 0.3094, 0.4305, 0.1427], ["H", "2a", 0.4542, 0.2965, 0.2305], ["H", "2a", 0.4615, 0.3307, 0.9367], ["H", "2a", 0.4988, 0.1344, 0.7686], ["H", "2a", 0.5349, 0.3827, 0.5767], ["H", "2a", 0.5349, 0.0999, 0.0715], ["H", "2a", 0.5363, 0.1853, 0.4129], ["H", "2a", 0.6906, 0.0025, 0.8389], ["H", "2a", 0.7259, 0.4371, 0.0023], ["H", "2a", 0.9888, 0.0116, 0.6464], ["I", "2a", 0.036, 0.2835, 0.4976], ["O", "2a", 0.0801, 0.3288, 0.8599], ["O", "2a", 0.1199, 0.1738, 0.6558], ["O", "2a", 0.2356, 0.1729, 0.4266], ["O", "2a", 0.2642, 0.3395, 0.1698], ["O", "2a", 0.3232, 0.0894, 0.0095], ["O", "2a", 0.3735, 0.3986, 0.6053], ["O", "2a", 0.6861, 0.1746, 0.3756], ["O", "2a", 0.6751, 0.3382, 0.9964], ["O", "2a", 0.7026, 0.1013, 0.8236], ["O", "2a", 0.8125, 0.4016, 0.542], ["O", "2a", 0.9288, 0.086, 0.1458], ["O", "2a", 0.932, 0.3991, 0.3244]], "relaxed_in": "r²SCAN+rVV10", "starting_structure": "a calculated one from the Materials Project"}, "ground_state": {"method": "r²SCAN+rVV10", "program": "dft", "energy_above_hull_meV_per_atom": 5}, "notes_on_the_results": {"notes": ["The lowest orders that were compared lie within 1 meV per magnetic atom of each other, so in this method the crystal would order only below about 10 K, if at all, unless other pairs of spins couple more strongly.", "The magnetic order is undecided, since the lowest states are too close to rank with confidence. One of them has opposed spins and no net moment, and the values are for another.", "This is the lowest state found from 11 collinear starts. With the full k-points, and relaxed only where that promised a gain, the best other state, in which the share of Ni–Ni pairs that are opposed is none at 5.09 Å, all at 6.59 Å and all at 7.61 Å, lies within 0.1 meV per Ni of it."]}}